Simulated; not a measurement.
{"material": "amorphous Hf₀.₅Nb₀.₅O₁.₆₄N₀.₄₁ on GaN", "family": "amorphous insulators on GaN and silicon carbide", "design": {"channel": "GaN", "host": "Nb", "guest": "Hf", "share": 0.5, "nitrogen": 0.2}, "what": "one cell of amorphous Hf₀.₅Nb₀.₅O₁.₆₄N₀.₄₁", "formula": "Hf17Nb17N15O54", "method": "Quenched from the melt with the learned potential PET-MAD, which also gave the vibrations, and relaxed with its cell in r²SCAN (our DFT code). The gap with vibrations is from one snapshot, so its difference from the gap at rest is noisy. A gap is at Γ. It passes over one filled level for every 20 anions, and up to as many empty ones that are spread over fewer than ten atoms. The optical permittivity is from r²SCAN in VASP.", "check_against_measurements": {"summary": "Barriers for holes were compared with 18 photoemission values from three groups, mostly of simple oxides on GaN. A change of insulator within one group's values was 0.63 eV off, against 1.03 eV for predicting no change, but among the metal oxides alone it was hardly better than predicting no change. Barriers for electrons failed the same check (1.6 eV off, no better than no change), and oxynitrides, the interface's own dipole and the other properties are unchecked.", "properties": {"barrier for holes": {"bar": "missed, with an error in a change of 0.63 eV, where 0.5 was allowed and predicting no change gives 1.03", "least_change_taken_as_resolved": "0.65 eV"}}, "failed": {"barrier for electrons": "an error in a change of 1.63 eV, against a bar of 0.50 and 1.60 for predicting no change"}}, "known_limit": "Against 12 measured cases on GaN and SiC, ten of this method's conduction edges were within about 0.8 eV, as often high as low. MgO's was about 3 eV too low, and that of an oxide of Al and Ti 1.5 eV too high. So a change in the barrier for electrons between insulators was no better than predicting none.", "caveats": ["By our own rule, a cell is partly crystallised if its cations' strongest Bragg peak is over half a perfect crystal's. Glassy ones have 0.15 to 0.4 of it, and some lie between.", "The hybrid's gaps of these glasses can miss those of real films by about 2 eV either way. Silica's is 9.9 eV against a measured 8.9 (Afanas'ev and Stesmans, 2000), and MgO's barriers on GaN are 2.3 eV for holes and 0.1 for electrons, against a measured 1.2 and 2.8 (Supardan and colleagues, 2019)."], "quench_ps": 14.1, "partly_crystallised": false, "gap_ev": {"r2scan": 2.716, "hse06": 3.534, "dielectric_dependent_pbe0": 3.77, "dielectric_dependent_pbe0_with_vibrations": 3.709}, "cations": {"Hf": {"anions_around": 6.588, "median_bond_angstrom": 2.12}, "Nb": {"anions_around": 5.588, "median_bond_angstrom": 1.991}}, "largest_force_left_ev_angstrom": 0.056, "structure_from_learned_potential": {"lattice_angstrom": [[11.137, 0.0, 0.0], [0.0, 11.137, 0.0], [0.0, 0.0, 11.137]], "sites_fractional": [["Hf", 0.89, 0.6631, 0.1607], ["Hf", 0.8295, 0.8719, 0.3445], ["O", 0.8682, 0.1398, 0.5213], ["O", 0.4475, 0.9714, 0.8391], ["O", 0.2121, 0.0231, 0.9388], ["O", 0.6358, 0.4364, 0.626], ["O", 0.4588, 0.4496, 0.828], ["Nb", 0.1714, 0.7051, 0.1591], ["O", 0.7257, 0.0366, 0.0475], ["N", 0.3722, 0.528, 0.3616], ["Hf", 0.0038, 0.4192, 0.2941], ["O", 0.7728, 0.6148, 0.0294], ["O", 0.1159, 0.2472, 0.0297], ["O", 0.4468, 0.2832, 0.6529], ["Nb", 0.5755, 0.2994, 0.524], ["Hf", 0.4951, 0.3825, 0.9936], ["Nb", 0.1009, 0.8852, 0.9706], ["O", 0.9206, 0.3466, 0.6553], ["O", 0.6461, 0.6868, 0.7439], ["N", 0.2036, 0.7658, 0.309], ["Hf", 0.0942, 0.0968, 0.3038], ["O", 0.258, 0.584, 0.0653], ["Nb", 0.3592, 0.3623, 0.2628], ["O", 0.0572, 0.5631, 0.1856], ["N", 0.314, 0.3039, 0.417], ["Nb", 0.7571, 0.0339, 0.6327], ["O", 0.5336, 0.5865, 0.0084], ["O", 0.2242, 0.0724, 0.1694], ["O", 0.7693, 0.7977, 0.1824], ["N", 0.1581, 0.8109, 0.8265], ["O", 0.2073, 0.3223, 0.6118], ["Hf", 0.5009, 0.6846, 0.3591], ["O", 0.6713, 0.3986, 0.0528], ["Nb", 0.0144, 0.4515, 0.7867], ["O", 0.2914, 0.3712, 0.9589], ["Nb", 0.2723, 0.4697, 0.4854], ["Nb", 0.2215, 0.8507, 0.4686], ["O", 0.9922, 0.5621, 0.6549], ["O", 0.6998, 0.2357, 0.2125], ["O", 0.1839, 0.5278, 0.7921], ["N", 0.0262, 0.7688, 0.0791], ["Nb", 0.6121, 0.6993, 0.0886], ["Nb", 0.8261, 0.4384, 0.981], ["N", 0.4095, 0.7101, 0.7793], ["O", 0.9674, 0.9847, 0.9506], ["O", 0.3594, 0.5025, 0.6332], ["Nb", 0.8118, 0.1952, 0.3663], ["O", 0.0945, 0.1754, 0.4712], ["O", 0.6155, 0.8194, 0.9621], ["O", 0.2518, 0.8453, 0.0835], ["O", 0.6344, 0.5972, 0.2532], ["O", 0.5468, 0.2374, 0.9056], ["Hf", 0.8314, 0.0997, 0.9148], ["O", 0.9764, 0.9728, 0.2999], ["Hf", 0.6609, 0.416, 0.2448], ["Nb", 0.5447, 0.8264, 0.809], ["O", 0.9099, 0.4955, 0.4285], ["O", 0.1551, 0.0815, 0.6715], ["O", 0.3233, 0.1833, 0.8367], ["Nb", 0.6435, 0.0778, 0.1842], ["O", 0.8113, 0.6502, 0.565], ["N", 0.7393, 0.3441, 0.4337], ["Hf", 0.015, 0.1926, 0.637], ["N", 0.9558, 0.2376, 0.2907], ["O", 0.5305, 0.3148, 0.3572], ["O", 0.0906, 0.3033, 0.7928], ["N", 0.0049, 0.4711, 0.9701], ["O", 0.6897, 0.0754, 0.8029], ["Hf", 0.5195, 0.5644, 0.7021], ["Nb", 0.1611, 0.4433, 0.054], ["Hf", 0.3005, 0.363, 0.7648], ["O", 0.4822, 0.7698, 0.1871], ["O", 0.8288, 0.4748, 0.8181], ["N", 0.6301, 0.1513, 0.579], ["O", 0.3842, 0.0647, 0.6364], ["O", 0.9237, 0.7113, 0.3381], ["N", 0.7318, 0.0351, 0.3186], ["N", 0.1882, 0.377, 0.2113], ["O", 0.4837, 0.0227, 0.1998], ["O", 0.2816, 0.8505, 0.635], ["O", 0.8512, 0.2683, 0.9588], ["Hf", 0.3425, 0.9182, 0.236], ["Hf", 0.014, 0.6465, 0.4945], ["Hf", 0.8132, 0.465, 0.5744], ["Nb", 0.2456, 0.6921, 0.7319], ["N", 0.8088, 0.8989, 0.5367], ["O", 0.3905, 0.2457, 0.1129], ["O", 0.9, 0.0862, 0.7355], ["O", 0.5415, 0.6521, 0.5363], ["N", 0.2421, 0.0087, 0.4004], ["O", 0.2009, 0.651, 0.563], ["Hf", 0.274, 0.9872, 0.7641], ["Hf", 0.5144, 0.1369, 0.7619], ["N", 0.6198, 0.904, 0.672], ["O", 0.4911, 0.4335, 0.1731], ["Hf", 0.2713, 0.1616, 0.5324], ["O", 0.1181, 0.5052, 0.4182], ["Nb", 0.6877, 0.7707, 0.57], ["Nb", 0.2581, 0.1771, 0.0163], ["O", 0.8506, 0.4654, 0.1916], ["O", 0.6562, 0.7899, 0.4005], ["O", 0.0596, 0.8252, 0.5055], ["O", 0.3987, 0.8295, 0.3961]]}, "structure_after_r2scan": {"lattice_angstrom": [[11.203, -0.158, 0.077], [-0.158, 11.11, -0.146], [0.077, -0.146, 11.123]], "sites_fractional": [["Hf", 0.8938, 0.6595, 0.1606], ["Hf", 0.8305, 0.8715, 0.3447], ["O", 0.8681, 0.1375, 0.5228], ["O", 0.4461, 0.9762, 0.8358], ["O", 0.2137, 0.02, 0.937], ["O", 0.6372, 0.4424, 0.6311], ["O", 0.4564, 0.4539, 0.8257], ["Nb", 0.1763, 0.7047, 0.1543], ["O", 0.7285, 0.0327, 0.0508], ["N", 0.3644, 0.5281, 0.3612], ["Hf", 0.9995, 0.4223, 0.2945], ["O", 0.7775, 0.6094, 0.0288], ["O", 0.114, 0.2451, 0.0242], ["O", 0.4399, 0.2851, 0.6419], ["Nb", 0.582, 0.3039, 0.5271], ["Hf", 0.4954, 0.3862, 0.9919], ["Nb", 0.099, 0.8836, 0.9707], ["O", 0.9283, 0.3449, 0.6515], ["O", 0.6461, 0.6949, 0.7438], ["N", 0.2041, 0.7676, 0.3071], ["Hf", 0.0943, 0.1035, 0.3037], ["O", 0.2596, 0.5797, 0.0641], ["Nb", 0.3515, 0.3709, 0.2651], ["O", 0.0573, 0.5623, 0.1825], ["N", 0.3023, 0.2995, 0.4075], ["Nb", 0.7535, 0.0345, 0.6356], ["O", 0.5407, 0.5793, 0.0099], ["O", 0.2221, 0.0735, 0.1687], ["O", 0.7709, 0.7915, 0.1821], ["N", 0.156, 0.8048, 0.8259], ["O", 0.2076, 0.329, 0.6087], ["Hf", 0.5031, 0.6905, 0.3592], ["O", 0.6722, 0.3921, 0.0555], ["Nb", 0.0174, 0.4486, 0.785], ["O", 0.2916, 0.3706, 0.9571], ["Nb", 0.2639, 0.4706, 0.4899], ["Nb", 0.2252, 0.8546, 0.4666], ["O", 0.9904, 0.5642, 0.6605], ["O", 0.6984, 0.2331, 0.2212], ["O", 0.1844, 0.5259, 0.7931], ["N", 0.0304, 0.7664, 0.0795], ["Nb", 0.6187, 0.6998, 0.0891], ["Nb", 0.8237, 0.434, 0.9766], ["N", 0.4109, 0.7162, 0.7807], ["O", 0.9671, 0.9782, 0.9481], ["O", 0.3571, 0.5105, 0.6331], ["Nb", 0.8133, 0.1935, 0.3712], ["O", 0.0954, 0.1722, 0.475], ["O", 0.6133, 0.8183, 0.964], ["O", 0.2552, 0.8458, 0.0827], ["O", 0.6327, 0.5949, 0.2557], ["O", 0.5484, 0.2486, 0.8904], ["Hf", 0.8321, 0.0927, 0.9157], ["O", 0.9764, 0.9769, 0.3012], ["Hf", 0.6602, 0.4156, 0.246], ["Nb", 0.5431, 0.8333, 0.812], ["O", 0.9097, 0.4959, 0.4347], ["O", 0.1575, 0.0822, 0.6703], ["O", 0.3222, 0.1838, 0.8316], ["Nb", 0.6448, 0.0743, 0.1882], ["O", 0.8137, 0.651, 0.5686], ["N", 0.7424, 0.3408, 0.4419], ["Hf", 0.0155, 0.1884, 0.6384], ["N", 0.9569, 0.2391, 0.2935], ["O", 0.5281, 0.3234, 0.3681], ["O", 0.0912, 0.3005, 0.7916], ["N", 0.001, 0.4686, 0.968], ["O", 0.6878, 0.0683, 0.8077], ["Hf", 0.5186, 0.5706, 0.7017], ["Nb", 0.1569, 0.4387, 0.053], ["Hf", 0.3024, 0.3652, 0.7643], ["O", 0.4922, 0.7661, 0.1865], ["O", 0.8258, 0.465, 0.8134], ["N", 0.6348, 0.1563, 0.5891], ["O", 0.3842, 0.0637, 0.6312], ["O", 0.9233, 0.7116, 0.3392], ["N", 0.7312, 0.0316, 0.3206], ["N", 0.1814, 0.3773, 0.2082], ["O", 0.4826, 0.0238, 0.2027], ["O", 0.2828, 0.8475, 0.6338], ["O", 0.8497, 0.2623, 0.9572], ["Hf", 0.3356, 0.928, 0.2348], ["Hf", 0.0107, 0.6487, 0.4984], ["Hf", 0.8171, 0.4663, 0.5856], ["Nb", 0.2472, 0.6916, 0.7304], ["N", 0.8117, 0.8984, 0.5381], ["O", 0.388, 0.2449, 0.1035], ["O", 0.8987, 0.0827, 0.7362], ["O", 0.5418, 0.6503, 0.5346], ["N", 0.2444, 0.0122, 0.3973], ["O", 0.1976, 0.6464, 0.565], ["Hf", 0.2731, 0.9885, 0.7597], ["Hf", 0.5162, 0.1373, 0.7547], ["N", 0.6155, 0.9057, 0.6667], ["O", 0.4937, 0.4247, 0.176], ["Hf", 0.274, 0.1632, 0.5316], ["O", 0.116, 0.5078, 0.4176], ["Nb", 0.6899, 0.7718, 0.572], ["Nb", 0.2577, 0.1792, 0.0101], ["O", 0.8484, 0.4647, 0.1956], ["O", 0.657, 0.7917, 0.4017], ["O", 0.0648, 0.8258, 0.5089], ["O", 0.3984, 0.8331, 0.3938]]}, "run_times": ["r²SCAN and HSE06 on the channel's crystal in our DFT code (4 atoms): 11 s on 16 vCPUs (Intel Xeon).", "melt, quench and vibrations of the glass with PET-MAD, 6 runs (103 atoms): 875 to 1,107 s each on 4 vCPUs (Intel Xeon).", "r²SCAN relaxation of the glass in our DFT code, 6 runs (103 atoms): 410 to 1,751 s each on 16 vCPUs (AMD EPYC, Intel Xeon).", "levels of the glass in our DFT code, once with HSE06 and twice with dielectric-dependent PBE0, 6 runs (103 atoms): 524 to 1,019 s each on 16 vCPUs (Intel Xeon).", "melt and quench of the insulator on the channel with PET-MAD, 10 runs (286 atoms): 669 to 1,629 s each on 16 vCPUs (AMD EPYC, Intel Xeon).", "r²SCAN relaxation of the stack in our DFT code, 10 runs (376 atoms): 386 to 1,459 s each on 16 vCPUs (AMD EPYC, Intel Xeon)."]}